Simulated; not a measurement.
{"series": "Ions by the loss of F from AlF₃₋ₙClₙ, in the gas", "what_changes": "the number of F ligands that Cl replaces, n", "about": "These values are gathered from the members' own records, and the series may have further members that aren't given here. A pair of members is compared in the methods that have both. The methods disagree on it if two put it in opposite orders, each by more than any stated margin, and it's otherwise too close to tell if one is within that margin. Signs are counted likewise. A percentage is null where the mean size is within the margin. Agreement between methods doesn't show that they're right.", "quantities": [{"quantity": "the threshold at 0 K of dissociative attachment, with the electron on what is lost, in eV", "methods_and_checks": ["A threshold is the least energy that an electron has to bring for the parts at rest, with no barrier or resonance calculated, and a negative one means that the step gives out energy. Single points in PySCF, in a triple-zeta basis with diffuse functions (quadruple zeta for CCSD(T)), on ωB97X-D3(BJ) structures, with a shared spin–orbit shift and, unless the value is vertical, zero-point energy. A member may never have been made. Each ion has the lowest form that any start reached. Other isomers weren't searched for, and may lie lower. Thresholds of attachment aren't checked against measurements."], "members": [{"member": "e⁻ + AlF3 → AlF2 + F⁻", "ωB97M-V": 3.31, "PBE0-D3(BJ)": 3.14, "r²SCAN-D4": 3.2, "B2GP-PLYP-D3(BJ)": 3.23, "CCSD(T)": 3.35}, {"member": "e⁻ + AlF2Cl → AlFCl + F⁻", "ωB97M-V": 3.3, "PBE0-D3(BJ)": 3.12, "r²SCAN-D4": 3.19, "B2GP-PLYP-D3(BJ)": 3.22, "CCSD(T)": 3.34}, {"member": "e⁻ + AlFCl2 → AlCl2 + F⁻", "ωB97M-V": 3.28, "PBE0-D3(BJ)": 3.1, "r²SCAN-D4": 3.17, "B2GP-PLYP-D3(BJ)": 3.19, "CCSD(T)": 3.32}], "agreement": {"margin": 0.05, "all methods": {"on_each_member's_sign": {"agree": 3, "disagree": 0}, "on_each_pair's_order": {"agree": 0, "disagree": 0, "too_close_to_tell": 3}}, "PBE0-D3(BJ) against ωB97M-V": {"on_each_member's_sign": {"agree": 3, "disagree": 0}, "on_each_pair's_order": {"agree": 0, "disagree": 0, "too_close_to_tell": 3}, "mean_difference": -0.177, "mean_absolute_difference_as_percent_of_the_mean_size": 5.4, "mean_absolute_difference_in_changes_between_members_as_percent_of_their_mean_size": null}, "r²SCAN-D4 against ωB97M-V": {"on_each_member's_sign": {"agree": 3, "disagree": 0}, "on_each_pair's_order": {"agree": 0, "disagree": 0, "too_close_to_tell": 3}, "mean_difference": -0.11, "mean_absolute_difference_as_percent_of_the_mean_size": 3.3, "mean_absolute_difference_in_changes_between_members_as_percent_of_their_mean_size": null}, "B2GP-PLYP-D3(BJ) against ωB97M-V": {"on_each_member's_sign": {"agree": 3, "disagree": 0}, "on_each_pair's_order": {"agree": 0, "disagree": 0, "too_close_to_tell": 3}, "mean_difference": -0.0833, "mean_absolute_difference_as_percent_of_the_mean_size": 2.5, "mean_absolute_difference_in_changes_between_members_as_percent_of_their_mean_size": null}, "CCSD(T) against ωB97M-V": {"on_each_member's_sign": {"agree": 3, "disagree": 0}, "on_each_pair's_order": {"agree": 0, "disagree": 0, "too_close_to_tell": 3}, "mean_difference": 0.04, "mean_absolute_difference_as_percent_of_the_mean_size": 1.2, "mean_absolute_difference_in_changes_between_members_as_percent_of_their_mean_size": null}}}, {"quantity": "the threshold at 0 K of dissociative ionisation, in eV", "methods_and_checks": ["A threshold is the least energy that an electron has to bring for the parts at rest, with no barrier or resonance calculated, and a negative one means that the step gives out energy. Single points in PySCF, in a triple-zeta basis with diffuse functions (quadruple zeta for CCSD(T)), on ωB97X-D3(BJ) structures, with a shared spin–orbit shift and, unless the value is vertical, zero-point energy. A member may never have been made. Each ion has the lowest form that any start reached. Other isomers weren't searched for, and may lie lower. The check that follows covers only the members that are marked as within it. On 16 measured thresholds of dissociative ionisation (of halomethanes, three hydrides and three carbonyls), ωB97M-V is off by a mean of 0.25 eV (2.1%), which passes the limit of 3% that was set beforehand, as do its trends."], "members": [{"member": "e⁻ + AlF3 → AlF2⁺ + F + 2 e⁻", "ωB97M-V": 15.22, "PBE0-D3(BJ)": 15.16, "r²SCAN-D4": 15.29, "B2GP-PLYP-D3(BJ)": 15.25, "CCSD(T)": 15.32}, {"member": "e⁻ + AlF2Cl → AlFCl⁺ + F + 2 e⁻", "ωB97M-V": 14.74, "PBE0-D3(BJ)": 14.67, "r²SCAN-D4": 14.82, "B2GP-PLYP-D3(BJ)": 14.77, "CCSD(T)": 14.87}, {"member": "e⁻ + AlFCl2 → AlCl2⁺ + F + 2 e⁻", "ωB97M-V": 14.35, "PBE0-D3(BJ)": 14.26, "r²SCAN-D4": 14.42, "B2GP-PLYP-D3(BJ)": 14.36, "CCSD(T)": 14.49}], "agreement": {"margin": 0.05, "all methods": {"on_each_member's_sign": {"agree": 3, "disagree": 0}, "on_each_pair's_order": {"agree": 3, "disagree": 0}}, "PBE0-D3(BJ) against ωB97M-V": {"on_each_member's_sign": {"agree": 3, "disagree": 0}, "on_each_pair's_order": {"agree": 3, "disagree": 0}, "mean_difference": -0.0733, "mean_absolute_difference_as_percent_of_the_mean_size": 0.5, "mean_absolute_difference_in_changes_between_members_as_percent_of_their_mean_size": 3.4}, "r²SCAN-D4 against ωB97M-V": {"on_each_member's_sign": {"agree": 3, "disagree": 0}, "on_each_pair's_order": {"agree": 3, "disagree": 0}, "mean_difference": 0.0733, "mean_absolute_difference_as_percent_of_the_mean_size": 0.5, "mean_absolute_difference_in_changes_between_members_as_percent_of_their_mean_size": 1.1}, "B2GP-PLYP-D3(BJ) against ωB97M-V": {"on_each_member's_sign": {"agree": 3, "disagree": 0}, "on_each_pair's_order": {"agree": 3, "disagree": 0}, "mean_difference": 0.0233, "mean_absolute_difference_as_percent_of_the_mean_size": 0.2, "mean_absolute_difference_in_changes_between_members_as_percent_of_their_mean_size": 2.3}, "CCSD(T) against ωB97M-V": {"on_each_member's_sign": {"agree": 3, "disagree": 0}, "on_each_pair's_order": {"agree": 3, "disagree": 0}, "mean_difference": 0.123, "mean_absolute_difference_as_percent_of_the_mean_size": 0.8, "mean_absolute_difference_in_changes_between_members_as_percent_of_their_mean_size": 4.6}}}, {"quantity": "the threshold at 0 K of dissociative attachment, with the electron on what remains, in eV", "methods_and_checks": ["A threshold is the least energy that an electron has to bring for the parts at rest, with no barrier or resonance calculated, and a negative one means that the step gives out energy. Single points in PySCF, in a triple-zeta basis with diffuse functions (quadruple zeta for CCSD(T)), on ωB97X-D3(BJ) structures, with a shared spin–orbit shift and, unless the value is vertical, zero-point energy. A member may never have been made. Each ion has the lowest form that any start reached. Other isomers weren't searched for, and may lie lower. Thresholds of attachment aren't checked against measurements."], "members": [{"member": "e⁻ + AlF3 → AlF2⁻ + F", "ωB97M-V": 4.56, "PBE0-D3(BJ)": 4.46, "r²SCAN-D4": 4.71, "B2GP-PLYP-D3(BJ)": 4.7, "CCSD(T)": 4.69}, {"member": "e⁻ + AlF2Cl → AlFCl⁻ + F", "ωB97M-V": 4.35, "PBE0-D3(BJ)": 4.26, "r²SCAN-D4": 4.52, "B2GP-PLYP-D3(BJ)": 4.48, "CCSD(T)": 4.48}, {"member": "e⁻ + AlFCl2 → AlCl2⁻ + F", "ωB97M-V": 4.19, "PBE0-D3(BJ)": 4.09, "r²SCAN-D4": 4.37, "B2GP-PLYP-D3(BJ)": 4.3, "CCSD(T)": 4.32}], "agreement": {"margin": 0.05, "all methods": {"on_each_member's_sign": {"agree": 3, "disagree": 0}, "on_each_pair's_order": {"agree": 3, "disagree": 0}}, "PBE0-D3(BJ) against ωB97M-V": {"on_each_member's_sign": {"agree": 3, "disagree": 0}, "on_each_pair's_order": {"agree": 3, "disagree": 0}, "mean_difference": -0.0967, "mean_absolute_difference_as_percent_of_the_mean_size": 2.2, "mean_absolute_difference_in_changes_between_members_as_percent_of_their_mean_size": 2.7}, "r²SCAN-D4 against ωB97M-V": {"on_each_member's_sign": {"agree": 3, "disagree": 0}, "on_each_pair's_order": {"agree": 3, "disagree": 0}, "mean_difference": 0.167, "mean_absolute_difference_as_percent_of_the_mean_size": 3.8, "mean_absolute_difference_in_changes_between_members_as_percent_of_their_mean_size": 8.1}, "B2GP-PLYP-D3(BJ) against ωB97M-V": {"on_each_member's_sign": {"agree": 3, "disagree": 0}, "on_each_pair's_order": {"agree": 3, "disagree": 0}, "mean_difference": 0.127, "mean_absolute_difference_as_percent_of_the_mean_size": 2.9, "mean_absolute_difference_in_changes_between_members_as_percent_of_their_mean_size": 8.1}, "CCSD(T) against ωB97M-V": {"on_each_member's_sign": {"agree": 3, "disagree": 0}, "on_each_pair's_order": {"agree": 3, "disagree": 0}, "mean_difference": 0.13, "mean_absolute_difference_as_percent_of_the_mean_size": 3.0, "mean_absolute_difference_in_changes_between_members_as_percent_of_their_mean_size": 0.0}}}]}